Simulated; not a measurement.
{"formula": "K2UO4", "space_group": "I4/mmm", "property": "point defect", "of": {"defect": "Co on U's site"}, "method": {"name": "r²SCAN supercell at one k-point, searched from several starting structures in PBEsol, relaxed in VASP, given its energies by single points in our DFT code, corrected for its size, and set against HSE06's band edges", "program": "VASP 6.6.1 for the supercells' structures, with our DFT code for their energies, our DFT code for the band edges and the permittivity, and pydefect 0.10.1 for the correction", "known_error": "Twenty-nine levels of Ti to Cu, nearly all in tetrahedral semiconductors, were 0.2 eV from measured ones on average, but both in gaps of over 3.5 eV were 0.8 too high; formation energies were 0.5 eV off for Schottky and Frenkel pairs, nearly all in halides, and a like calculation of neutral oxygen vacancies was 0.8 eV off. All those tests but the oxygen vacancies' had VASP's energies for the supercells, and not our DFT code's. The cells weren't relaxed again in our DFT code, which would usually change the energies only slightly. A capture's relaxation and emission peak are more sensitive to that."}, "notes": ["Charges from +3 to −3 were calculated, in a supercell of 49 atoms whose images lie 9.5 Å apart. There, at one mean-value k-point, away from Γ, VASP relaxed 39 defect structures with PBEsol, and then, with r²SCAN, the best at each charge that the defect held. A relaxation stops, often at its first step in the second functional, once it is predicted to gain under 4 meV more in the first or 8 meV in the second, and that gain is counted. One that runs out of steps may have up to 50 meV left. The size correction (after Kumagai and Oba) uses a static permittivity of 6.1 to 14.8 by axis.", "The remaining notes are on the crystal's structure and ground state.", "Where empty 5f levels set the gap, that in r²SCAN can be far narrower than a hybrid functional's, and we haven't tested it against measurement.", "With spin–orbit coupling a gap in r²SCAN is usually too narrow, so it needn't be nearer the real one than the gap without."], "caution": "Some of these results are doubtful; see the notes after them.", "values": {"host_band_gap_eV": 3.92, "stable_charges": [2, 1, -1, -2, -3], "transition_levels": [{"charges": "+2/+1", "above_valence_band_eV": 0.79, "below_conduction_band_eV": 3.13}, {"charges": "+1/-1", "above_valence_band_eV": 1.26, "below_conduction_band_eV": 2.65}, {"charges": "-1/-2", "above_valence_band_eV": 1.65, "below_conduction_band_eV": 2.27}, {"charges": "-2/-3", "above_valence_band_eV": 2.86, "below_conduction_band_eV": 1.06}], "formation_energy_with_fermi_level_at_valence_band_top_eV": {"+2": 1.09, "+1": 1.88, "0": 3.25, "-1": 4.41, "-2": 6.06, "-3": 8.92}, "formation_energy_with_fermi_level_in_mid_gap_eV": 2.14, "growth_for_these_energies": {"favours_the_defect": "most", "chemical_potentials_from_elements_at_0_K_eV": {"Co": -2.06, "U": -11.93}, "in_equilibrium_with": ["O₂ gas at 1000 K and 1 bar", "solid K₄UO₅ from the Materials Project", "solid K₃Co₅O₁₀ from our own calculations"]}, "unpaired_electrons": {"+2": 3, "+1": 4, "-1": null, "-2": 3, "-3": 4}, "capture_of_a_carrier": {"charge_before": -1, "captures": "electron", "zero_phonon_line_eV": 2.27, "relaxation_energy_eV": 0.9, "mean_phonon_energy_meV": 68, "huang_rhys_factor": null, "classical_barrier_to_nonradiative_capture_eV": 0.51, "emission_peak_if_radiative_eV": 1.36, "emission_width_at_300_K_eV": 0.63}}, "structure": {"cell": {"a": 4.34, "c": 13.2}, "sites": [["K", "4e", 0, 0, 0.3491], ["U", "2a", 0, 0, 0], ["O", "4c", 0, 0.5, 0], ["O", "4e", 0, 0, 0.146]], "relaxed_in": "r²SCAN", "starting_structure": "a measured one from the Crystallography Open Database"}, "ground_state": {"method": "r²SCAN", "program": "our DFT code", "energy_above_hull_meV_per_atom": 0, "magnetic_order": "none"}, "notes_on_the_results": {"notes": ["Aligned by the mean electrostatic potential, HSE06's valence-band top lies 0.82 eV below r²SCAN's, and its conduction-band bottom 0.86 eV above r²SCAN's, whose gap is 2.24 eV with the supercell's settings. These values leave out spin–orbit coupling, which narrows the ground state's gap by 0.57 eV. Unless it is said below, a deep level stays put while those edges move, so its depth changes by that edge's shift.", "The formation energies and levels are from single points in our DFT code with r²SCAN, at the same k-point, on the structures that VASP relaxed: the perfect cell's and the defect's at charges of +2, +1, 0, −1, −2 and −3. The elements' energies are our DFT code's too, as the chemical potentials are. The structures, the spins, the orbitals that decide which states count and the relaxation that follows a capture are VASP's. So are r²SCAN's own gap and band edges above, and the energy by which the perfect crystal traps a carrier, which therefore compares only roughly with the energies here.", "The level (+1/−1) takes more than one electron at once (negative U), and there the charge 0 lies 0.11 eV higher.", "At a charge of −3, with four unpaired electrons and 74% of the atoms' spin on one Co, it has 4 O at 1.80 to 2.07 Å, where U had 6 O at 1.93 to 2.17 Å (of which 2 O are now 2.59 to 2.63 Å away), and lies 0.3 Å off the site. At a charge of −2, with three unpaired electrons and 75% of the atoms' spin on one Co, it has 4 O at 1.72 to 2.01 Å, where U had 6 O at 1.93 to 2.17 Å (of which 2 O are now 2.41 to 2.53 Å away). At a charge of −1, with two unpaired electrons and 54% of the atoms' spin on one Co, it has 6 O at 1.72 to 2.09 Å, where U had 6 O at 1.93 to 2.17 Å. At a charge of +1, with four unpaired electrons and 62% of the atoms' spin on one Co, it has 6 O at 1.68 to 2.25 Å, where U had 6 O at 1.93 to 2.17 Å, and lies 0.3 Å off the site, and one O atom has moved 0.9 Å off its site, and two O have formed a bond of 1.44 Å. At a charge of +2, with three unpaired electrons and 47% of the atoms' spin on one Co, it has 6 O at 1.67 to 1.96 Å, where U had 6 O at 1.93 to 2.17 Å, and lies 0.3 Å off the site, and one O atom has moved 1.0 Å off its site, and two O have formed a bond of 1.42 Å.", "At a charge of −1 the defect can capture an electron from the conduction-band bottom, which frees 2.27 eV. The atoms then move, by 4.0 amu^½ Å in mass-weighted distance, and give 0.90 eV to phonons, so the emission peaks at 1.36 eV. Of that relaxation, 0.43 eV is the correction for the cell's size, mostly for the ions' polarisation beyond it. The motion and its forces are only those within the cell. By the forces that set off that motion, the phonons' mean energy is 68 meV, and so the Huang–Rhys factor is 13. That makes the band 0.59 eV wide at half its height in the cold, and 0.63 eV at 300 K. The two states' parabolas cross 0.51 eV up, which is the classical barrier to capture without light. Any error in HSE06's gap passes into these energies. Stiff modes rule the phonons' mean energy, and far softer ones the atoms' motion, so that Huang–Rhys factor can't be trusted. This isn't the light of a transition within Co's own d or f shells, which wasn't calculated. The electron is taken from its band's edge, though by this method it first traps itself in this crystal, by 0.76 eV, which would lower the zero-phonon line by as much. In our tests in GaN, this method's emission peaks were 0.15 to 0.9 eV too low.", "Where Co has a partly filled d or f shell, its levels are less sure, since r²SCAN misplaces such a shell. The spin isn't settled, since with four unpaired electrons the charge of −1 lies only about 0.15 eV higher than with two. Much of the conduction-band bottom lies on U, whose 5f levels r²SCAN misplaces, so the defect's levels are less sure than usual.", "O₂ is taken as no richer than at 1000 K and 1 bar, and all else is at 0 K. With the Fermi level less than 0.95 eV below the conduction-band bottom its energy is below zero, so it would form until it had pushed the Fermi level back.", "The size correction reaches 1.9 eV, so the energy at a charge of −3 is less sure. The level (+2/+1) lies inside r²SCAN's own valence band, and would leave the gap if it moved with that edge to HSE06's. Only the nearest neighbours are listed, so longer bonds may be left out. HSE06 often makes so wide a gap too narrow, by a few tenths of an eV or, in the widest, by over 2 eV, so levels may lie further from one edge or both than is given, and one just inside the true gap may be missed. The edges' error also passes into the formation energies of charged states, and of those with a shallow or localised carrier."]}, "run_times": {"this_property": ["Our DFT code, r²SCAN single point, 8 runs: from 5 s (7 atoms, 72 k-points) to 2.5 min (49 atoms, 1 k-point, spin-polarised, charged cell) on 4 vCPUs, summing to 11 min.", "Our DFT code, HSE06 single point (7 atoms, 72 k-points): 16 s on 16 vCPUs (AMD EPYC).", "Our DFT code, r²SCAN single point with band energies (7 atoms, 147 k-points, bands at 4 k-points): 8 s on 4 vCPUs (AMD EPYC).", "Our DFT code, r²SCAN DFPT Γ-point phonons, permittivity and Born charges with their ground state (7 atoms, 147 k-points, 256-point k-mesh for the field's response in a reduced basis, 576-point k-mesh for the sum of the electric susceptibility): 1.9 min on 16 vCPUs (AMD EPYC).", "pydefect, finite-size charge corrections, 43 runs: 2 to 4 s each on 4 vCPUs (AMD EPYC), summing to 1.8 min.", "Its runs, timed or not, include those on the perfect crystal, and any on an element, but not those behind its hull of competing phases."]}}